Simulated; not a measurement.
{"formula": "CoAs2O6", "space_group": "P-31m", "property": "band gap and magnetic moments under pressure", "method": {"name": "r²SCAN+U (U = 2.3 eV on Co), from cells of slightly less and more volume with the shape and atoms relaxed, at 0 K", "program": "dft", "known_error": "In our tests of r²SCAN on nine mostly stiff crystals without moments, the gap's dE/d ln V was on average 1.0 eV from the measured one and its dE/dP 7 meV per GPa, though a soft crystal's error per GPa can be many times that, and those tests say nothing of a magnet's slopes."}, "notes": ["The remaining notes are on the crystal's structure and ground state.", "In our tests on oxides, the gap in r²SCAN with a U missed measured ones by 0.5 eV on average, and was about as often too wide as too narrow.", "r²SCAN+U can choose the wrong magnetic order, or give one to a crystal that really has none."], "structure": {"cell": {"a": 4.789, "c": 4.503}, "sites": [["Co", "1a", 0, 0, 0], ["As", "2d", "1/3", "2/3", 0.5], ["O", "6k", 0.3638, 0, 0.276]], "relaxed_in": "r²SCAN+U (U = 2.3 eV on Co)", "starting_structure": "a calculated one from the Materials Project"}, "values": {"gap_slope_with_pressure_meV_per_GPa": 17.3, "gap_slope_with_log_volume_eV": -2.72, "least_direct_gap_slope_with_log_volume_eV": -2.16, "log_moment_slope_with_log_volume": 0.0, "hydrostatic_bulk_modulus_GPa": 157}, "ground_state": {"method": "r²SCAN+U", "program": "dft", "energy_above_hull_meV_per_atom": 0, "band_gap_eV": 3.16, "magnetic_order": "antiferromagnetic"}, "notes_on_the_results": {"notes": ["With 2% less and more volume (steps of 0.02 in ln V), and the shape and atoms relaxed, in the same magnetic order, the pressure changes by +3.30 and −2.98 GPa, which is a bulk modulus of 157 GPa. Each 1% of volume changes a by 0.20% and c by 0.60%.", "The r²SCAN+U gap changes by +54 meV when squeezed and by −55 meV when stretched, so dE/d ln V is −2.72 eV and dE/dP is 17.3 meV per GPa.", "The least direct gap changes by +45 meV when squeezed and by −42 meV when stretched, so its dE/d ln V is −2.16 eV and its dE/dP is 13.8 meV per GPa.", "The integral of the spin density's size, which is 0.33 μB per atom, changes by −0.01% when squeezed and by +0.01% when stretched, so d ln m/d ln V is 0.00."]}, "run_times": {"this_property": ["r²SCAN+U relaxation in a fixed cell, 5 runs (18 atoms, 256 k-points, spin-polarised): from 14 s (2 steps) to 17 s (3 steps) on 16 vCPUs (AMD EPYC), summing to 76 s.", "r²SCAN+U single point with band energies, 3 runs (18 atoms, 256 k-points, bands at 24 k-points, spin-polarised): 11 to 13 s each on 16 vCPUs (AMD EPYC), summing to 36 s.", "Together these used 30 vCPU-minutes."]}}